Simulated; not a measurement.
{"formula": "Sc4Ru3Ag", "space_group": "R-3m", "property": "Mössbauer parameters", "of": {"nucleus": "99Ru"}, "method": {"name": "r²SCAN", "program": "dft", "known_error": "In our tests its isomer shifts missed 11 measured ones by 0.06 mm/s on average, of a range of 1.9."}, "notes": ["The parameters are for atoms at rest. Velocities are for the γ ray of 89.4 keV. The coupling is eQVzz, for the excited level's tabulated quadrupole moment Q of +231 mb (Stone, IAEA, INDC(NDS)-0833, 2021). A site's number counts its element's sites in the structure's order.", "The isomer shift is against Ru metal, from the density at the nucleus by a straight line that is fitted to the measured shifts of 11 sites. Four of those are complex ions, which we calculated in salts of our own choice. We haven't compared this nucleus's calculated couplings with measured ones."], "structure": {"cell": {"a": 4.594, "c": 22.298}, "sites": [["Sc", "6c", 0, 0, 0.1205], ["Sc", "6c", 0, 0, 0.3707], ["Ru", "3a", 0, 0, 0], ["Ru", "6c", 0, 0, 0.2489], ["Ag", "3b", 0, 0, 0.5]], "relaxed_in": "r²SCAN", "starting_structure": "a calculated one from the Alexandria database"}, "values": {"sites": {"Ru1": {"isomer_shift_mm_per_s": -0.14, "quadrupole_coupling_mm_per_s": 0.25, "Vzz_1e21_V_per_m2": 3.29, "asymmetry": 0, "Vzz_axis": "along c (towards a neighbouring Sc)"}, "Ru2": {"isomer_shift_mm_per_s": -0.13, "quadrupole_coupling_mm_per_s": 0.09, "Vzz_1e21_V_per_m2": 1.14, "asymmetry": 0, "Vzz_axis": "along c (towards a neighbouring Sc)"}}, "mean_isomer_shift_mm_per_s": -0.13}, "ground_state": {"method": "r²SCAN", "program": "dft", "energy_above_hull_meV_per_atom": 17, "magnetic_order": "none"}, "notes_on_the_results": {"notes": ["By Löwdin's projections, Ru1's d orbitals hold 7.61 electrons, and dxy + dx²−y² − (dxz + dyz)/2 − dz² is +0.03, with z along the axis of Vzz; Ru2's d orbitals hold 7.67 electrons, and dxy + dx²−y² − (dxz + dyz)/2 − dz² is −0.01, with z along the axis of Vzz. These counts move charge from anions to cations, so they compare only between sites with like neighbours, and to about 0.03 electron. A positive imbalance makes Vzz more positive, but uneven p orbitals, which aren't counted, often outweigh it."]}, "run_times": {"this_property": ["r²SCAN single point with electric field gradients (8 atoms, 2,916 k-points): 14 s on 16 vCPUs (AMD EPYC).", "r²SCAN single point with electric field gradients (8 atoms, 1,372 k-points): 23 s on 4 vCPUs (AMD EPYC).", "r²SCAN single point (8 atoms, 864 k-points): 26 s on 4 vCPUs (AMD EPYC).", "Together these used 7.0 vCPU-minutes."]}}